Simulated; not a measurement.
{"formula": "CaNiF4", "space_group": "C2/c", "property": "magnetic ground state among collinear orders", "method": {"name": "r²SCAN+U (U = 2.4 eV on Ni)", "program": "dft", "known_error": "On oxides and halides with a U in our tests, it told rightly whether a magnet has a net moment or is an antiferromagnet in 158 of 184, missed measured ordered moments by 0.3 μB on average, and gave an order to 10 of 11 that really have none. Its competing phases and elements may have used one too. Put on one zero, their energies agreed within 0.13 meV per atom in nine of ten, but about one magnetic run in fifty ended in another state."}, "notes": ["The moments are spins alone, and a site's is that within a sphere whose radius is about 0.4 of its atom's shortest bond.", "A label such as F1 counts that element's sites, in the structure's order.", "In our tests on five chlorides and bromides, the gap in r²SCAN with a U was up to 1.5 eV too narrow. We have tested no fluoride, whose gap may be several eV too narrow."], "caution": "Some of these results are doubtful; see the notes after them.", "values": {"magnetic_order": "antiferromagnetic", "kind_of_order_is_decided_in_this_method": false, "net_moment_μB_per_formula_unit": 0.0, "site_moments_μB": {"Ni": [1.74, -1.74], "F1": [0.06, -0.06]}, "list_of_orders": [{"order": "the ground state's order (spins opposed in none of the Ni–Ni pairs at 3.01 Å, half at 5.33 Å and half at 5.57 Å)", "energy_meV_per_magnetic_atom": -0.4}, {"order": "spins opposed in none of the Ni–Ni pairs at 3.01 Å, all at 5.33 Å and all at 5.57 Å", "energy_meV_per_magnetic_atom": 0.0}, {"order": "parallel spins", "energy_meV_per_magnetic_atom": 0}, {"order": "spins opposed in half of the Ni–Ni pairs at 3.01 Å, half at 5.33 Å and none at 5.57 Å", "energy_meV_per_magnetic_atom": 0.8}, {"order": "spins opposed in all of the Ni–Ni pairs at 3.01 Å, none at 5.33 Å and all at 5.57 Å", "energy_meV_per_magnetic_atom": 2.0}]}, "structure": {"cell": {"a": 7.292, "b": 8.415, "c": 6.002, "beta": 115.09}, "sites": [["Ca", "4e", 0, 0.121, 0.25], ["Ni", "4e", 0, 0.5167, 0.25], ["F", "8f", 0.0182, 0.3385, 0.4904], ["F", "8f", 0.2017, 0.0117, 0.0937]], "relaxed_in": "r²SCAN+U (U = 2.4 eV on Ni)", "starting_structure": "a calculated one from the Alexandria database"}, "ground_state": {"method": "r²SCAN+U", "program": "dft", "energy_above_hull_meV_per_atom": 63}, "notes_on_the_results": {"notes": ["By their coarse meshes of k-points, the list's energies can be several meV off.", "The magnetic order is undecided, since the lowest states are too close to rank with confidence. One of them has a net moment of 2.0 μB per formula unit, and the values are for another. Spins are parallel out to 3.01 Å, and opposed in half of the Ni–Ni pairs at 5.33 Å and in half at 5.57 Å. The spins form alternating (110) layers, 5.2 Å apart.", "This is the lowest state found from 11 collinear starts. The list's distances and energies, per Ni, are from rougher runs with fewer k-points, on the structure relaxed from parallel spins. With the full k-points, and relaxed only where that promised a gain, this state lies 0.4 meV per Ni below parallel spins. Relaxing this order promised next to no gain, so its structure is the one to which the parallel start relaxed. The gap depends on the order: in r²SCAN+U and on the same k-points, another state, with a net moment of 2.0 μB per formula unit, has a gap that is 0.06 eV narrower. In the rougher runs, an opposed order at +0.9 meV per Ni has a gap in r²SCAN+U that is 0.11 eV wider than parallel spins'. The list leaves out further states, from +0.8 up."]}}